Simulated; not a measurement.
{"formula": "Y6SbSe5", "space_group": "C2/m", "property": "Mössbauer parameters", "of": {"nucleus": "121Sb"}, "method": {"name": "r²SCAN+rVV10", "program": "dft", "known_error": "In our tests its isomer shifts missed 16 measured ones by 0.5 mm/s on average, and its quadrupole couplings missed 83 measured ones of various elements, three of them Sb's, by 10% in the median."}, "notes": ["The parameters are for atoms at rest. Velocities are for the γ ray of 37.13 keV. The coupling is eQVzz, for the ground level's tabulated quadrupole moment Q of −543 mb (Stone, IAEA, INDC(NDS)-0833, 2021).", "The isomer shift is against InSb, from the density at the nucleus by a straight line that is fitted to the measured shifts of 16 sites. In our tests that line put InSb itself at +0.47 mm/s, and not at zero. How well it ranks similar crystals hasn't been tested.", "Spin–orbit coupling is left out, which can move the gradients at and beside Sb. In our tests it moved some heavy elements' by next to nothing, and Bi's in Bi₂Se₃ by over half."], "caution": "Some of these results are doubtful; see the notes after them.", "structure": {"cell": {"a": 7.124, "b": 12.336, "c": 7.135, "beta": 109.5}, "sites": [["Y", "4i", 0.2551, 0, 0.7417], ["Y", "8j", 0.2424, 0.3297, 0.7381], ["Sb", "2a", 0, 0, 0], ["Se", "2d", 0, 0.5, 0.5], ["Se", "4g", 0, 0.3324, 0], ["Se", "4h", 0, 0.1631, 0.5]], "relaxed_in": "r²SCAN+rVV10", "starting_structure": "a calculated one from the Alexandria database"}, "values": {"sites": {"Sb": {"isomer_shift_mm_per_s": 1.83, "quadrupole_coupling_mm_per_s": 0.21}}}, "ground_state": {"method": "r²SCAN+rVV10", "program": "dft", "energy_above_hull_meV_per_atom": 5, "magnetic_order": "none"}, "notes_on_the_results": {"notes": ["At Sb, a coarser mesh of k-points changes the quadrupole coupling by 0.07 mm/s.", "So its gradient, in 10²¹ V/m², isn't given as a value: Vzz = −0.49 at 21° to its shortest bond (to Y) and η = 0.33.", "By Löwdin's projections, Sb's valence shell holds 1.47 s and 4.04 p electrons, of which the p orbital along the axis of Vzz holds 1.35 electrons, and the two across it 1.35 each on average. These counts move charge from anions to cations, so they compare only between sites with like neighbours, and to about 0.03 electron. In our tests an imbalance of under 0.2 electron followed the gradient poorly. In a few test crystals an s electron was worth about −19 mm/s of shift, and a p electron +1."]}, "run_times": {"this_property": ["r²SCAN+rVV10 single point with electric field gradients, 2 runs (12 atoms): 17 s (288 k-points) and 31 s (9×9×9 k-mesh) on 16 vCPUs (AMD EPYC).", "r²SCAN+rVV10 single point (12 atoms, 288 k-points): 22 s on 16 vCPUs (AMD EPYC).", "Together these used 19 vCPU-minutes."]}}